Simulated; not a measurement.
{"reaction": "[Zr(HPO₄)(OH)₂(H₂O)₃] + H₃PO₄ + H₂O ⇌ [Zr(HPO₄)(H₂PO₄)(OH)(H₂O)₅]", "what": "Exchange of hydroxide, oxide or water for H₃PO₄, to give Zr(IV) with 2 × phosphate, at a net charge of 0", "ligand": {"name": "phosphate", "as_a_neutral_molecule": "H₃PO₄", "SMILES_without_its_movable_protons,_and_with_its_donors_numbered": "[O-:1]P([O-:2])([O-:3])=[O:4]"}, "about": "An equilibrium in water at 25 °C and infinite dilution, of the sort that decides what wet etches, cleans and polishes dissolve and keep in solution. A complex here has one central atom, and is given in its lowest form found, with whatever number of bound waters that has. Ions and ligands are crossed to fill series, so many of these species would really precipitate, polymerise or react further, or form too slowly to be seen, and none of that is considered.", "series": ["Exchange of hydroxide, oxide or water for H₃PO₄, to give M(IV) with 2 × phosphate, at a net charge of 0", "Exchange of hydroxide, oxide or water for L, with a charge of 0, to give Zr(IV) with 2 × L, at a net charge of 0", "Exchange of hydroxide, oxide or water for H₃PO₄, to give Zr(IV) with n × phosphate, at a net charge of 0", "Exchange of hydroxide, oxide or water for H₃PO₄, to give Zr(IV) with 2 × phosphate, at a net charge of q"], "method": {"solvent": "There are two models of the water, both inside a continuum. The fuller one gives each solute 12 explicit outer waters, beyond any that are bound to its centre. The other has no outer waters. The continuum has no hydrogen bonds, and hydrates small or highly charged ions too weakly, so without outer waters a reaction that neutralises charge is often too favourable by many powers of ten.", "structures": "The learned potential OrbMol-v2, with a cheap continuum and corrections from DFT, searched the number of bound waters, the donors, the protons' places, the shape and the conformation. The lowest forms were then relaxed in B3LYP-D4 by PySCF, in C-PCM water with SMD's radii, with def2-SVP on H to F, def2-TZVP on heavier atoms (less the main groups' f functions), and diffuse functions on N, chalcogens and halogens. They were ranked by their free energy in ωB97M-V, the main method, less 8 kJ/mol for each bound water, which is our estimate of its gain from outer waters. The lowest was given outer waters, as were any close second and any likely form with one or two more bound waters, which may last only among outer ones. The lowest of those was then taken, by that method and the potential's vibrations, or by DFT's own where those were in doubt. It's used in every method. The model with no outer waters uses the form from which that cluster was begun, which needn't be its own lowest. Except under its clusters, a species is described below as it is with no outer waters.", "outer_waters": "The learned potential searched about 250 arrangements of the outer waters on that form, and B3LYP-D4 relaxed the whole of the likeliest cluster in which the solute keeps its protons and ligands. Its vibrations are from one-sided differences of DFT's forces, less the potential's estimate of their anharmonic error. A solute X has the chemical potential of X(H₂O)₁₂, less that of (H₂O)₁₂ at a twelfth of the liquid's concentration. One minimum so stands for the liquid's many arrangements. Bound waters may come off as it relaxes, which leaves more than 12 outer ones, and those further ones are subtracted at water's own chemical potential. The solute's conformation isn't searched again among the waters, so it may keep an inner hydrogen bond that they would really open. A free ligand, or an ion with only water's ligands, usually has the mean of two or three independent searches. Any CCSD(T) value with outer waters is ωB97M-V's, plus what CCSD(T) changes in the reaction without them, in which each proton is for this counted as H₃O⁺ less H₂O. There is none if a species has another form among the waters.", "free_energies": "All methods share the terms for nuclear motion: a rigid rotor with B3LYP-D4's unscaled harmonic vibrations, from differences of its forces, with Grimme's free-rotor entropy for modes under about 100 cm⁻¹. Small imaginary wavenumbers, which waters' nearly free turns often give, count as real. The terms include the spin's multiplicity and the symmetry number, which for a complex and its clusters is that of its donors on the nearest ideal polyhedron, halved if it's chiral and its ligand isn't. A linear complex has the whole molecule's, if that is larger. Other forms, conformers and orbital degeneracy aren't counted. Solutes are at 1 mol/L, and water is the pure liquid.", "stand_ins": "So it searched again, with a closed-shell element standing in for the centre, for the outer waters of [Zr(HPO₄)(OH)₂(H₂O)₃], and for the outer waters of [Zr(HPO₄)(H₂PO₄)(OH)(H₂O)₄]. DFT relaxed both results with the real element, and the second was taken if it was clearly lower or a new form.", "energies": "Final energies are single points by PySCF, in the def2-TZVPD basis with density fitting, in SMD's continuum of water at 25 °C, with SMD18's radii for Br and I and at least 2 Å for each metal. Elements past Kr have def2's scalar-relativistic core potentials, and there is no other relativity, no spin–orbit coupling and no counterpoise correction. The second continuum is C-PCM, with 1.2 times the van der Waals radii (1.32 Å for H, and at least 2.4 Å for metals) and no surface tensions. The values in a vacuum are on the same structures. There most ions with two or more negative charges don't bind their last electrons, which only the basis holds in. ", "water": "With outer waters, a water molecule's chemical potential is the step from (H₂O)₁₂ to (H₂O)₁₃, by the means of about 16 searches of each. Without them, it's that of one molecule in the continuum, at 55.34 mol/L.", "properties": "Charges, spins and Wiberg's bond orders are of ωB97M-V's orbitals in SMD, in intrinsic atomic orbitals that are built on the free atoms' Hartree–Fock orbitals. The frontier levels are that calculation's too, where the lowest empty one is often a diffuse state, and the dipole is about the centre of mass.", "tests": "Of 464 species that were searched again with twice the starts, 13 came out over 14 kJ/mol lower with outer waters, which is 2.5 powers of ten in a constant, and 13 as much higher. The largest fall was 25 kJ/mol. Of 925 searches of outer waters on ions that had several, 1 ended over 25 kJ/mol above their middle one, or the lower of two. Such a stray is left out, but wouldn't be noticed in a complex with a ligand, which nearly always has only one. In 189 reactions with no outer waters, ωB97M-V/def2-QZVPPD was 2.9 kJ/mol from the main method on average (4.2% of their free energies' mean size). In 189 reactions with no outer waters, ωB97M-V by Psi4 was 0.9 kJ/mol from the main method on average (1.3% of their free energies' mean size).", "runs": "The runs below include those on rival forms, whose warnings needn't apply to the forms that are used."}, "results": [{"model": "with 12 outer waters", "equation": "[Zr(HPO₄)(OH)₂(H₂O)₃] + H₃PO₄ + H₂O ⇌ [Zr(HPO₄)(H₂PO₄)(OH)(H₂O)₅]", "known_error": "We found too few measured constants of this sort to check it. As a rough guide, this is the check of our binding constants. Against 553 binding constants that were measured, or follow from measured constants, ωB97M-V's values with 12 outer waters were 2.5 powers of ten off on average (50% of their mean size), with a mean error of +1.8.", "scatter": "Independent searches of one solute's outer waters scatter by about 6 kJ/mol, which here is a standard deviation of about 1.5 in the value.", "log₁₀ K of exchange": {"ωB97M-V": 6.5, "PBE0-D3(BJ)": 3.2, "r²SCAN-D4": 4.2}, "agreement": "The 3 methods agree in sign, and span 3.3, or 51% of ωB97M-V's value. They share the structures and the model of the water, whose errors aren't in that spread."}, {"model": "with no outer waters", "equation": "[Zr(HPO₄)(OH)₂(H₂O)₃] + H₃PO₄ ⇌ [Zr(HPO₄)(H₂PO₄)(OH)(H₂O)₄]", "known_error": "We found too few measured constants of this sort to check it. As a rough guide, this is the check of our binding constants. Against 553 binding constants that were measured, or follow from measured constants, ωB97M-V's values with no outer waters were 9.3 powers of ten off on average (185% of their mean size), with a mean error of +9.3.", "log₁₀ K of exchange": {"ωB97M-V": 7.1, "PBE0-D3(BJ)": 8.1, "r²SCAN-D4": 7.9, "LC-ωPBE-D3(BJ)": 8.0}, "agreement": "The 4 methods agree in sign, and span 1.0, or 14% of ωB97M-V's value. They share the structures and the model of the water, whose errors aren't in that spread.", "in_another_continuum": {"ωB97M-V in C-PCM": 6.4}}], "free_energy's_parts_kJ_per_mol": {"ωB97M-V energy in a vacuum": -186.2, "ωB97M-V SMD solvation": 72.9, "B3LYP-D4 nuclear motion, with spin and symmetry": 72.9, "total with no outer waters": -40.3, "ωB97M-V change to the model with outer waters": 3.0, "total with 12 outer waters": -37.4}, "species": [{"species": "[Zr(HPO₄)(OH)₂(H₂O)₃]", "spin": "singlet", "coordination_number": 7, "shape": "pentagonal bipyramidal", "opposite_each_other": ["H₂O and OH", "H₂O and phosphoryl O of HPO₄"], "bonds_to_the_centre": [{"donor": "phosphoryl O of HPO₄", "B3LYP-D4_lengths_Å": [2.197, 2.201], "ωB97M-V_bond_orders": [0.49, 0.48]}, {"donor": "OH", "B3LYP-D4_lengths_Å": [1.987, 2.026], "ωB97M-V_bond_orders": [0.9, 0.82]}, {"donor": "H₂O", "B3LYP-D4_lengths_Å": [2.315, 2.328, 2.336], "ωB97M-V_bond_orders": [0.29, 0.32, 0.3]}], "ωB97M-V_charges_e": {"Zr": 1.72, "HPO₄": -1.35, "H₂O, on average": 0.18, "OH, on average": -0.46}, "the_ligands'_movable_protons_are_on": {"phosphoryl O": 1}, "most_positive_proton": {"on": "O", "ωB97M-V_charge_e": 0.443, "B3LYP-D4_bond_length_Å": 0.971}, "ωB97M-V_levels_eV": {"highest filled": -10.446, "lowest empty": 0.505}, "ωB97M-V_dipole_D": 25.73, "ωB97M-V_SMD_solvation_energy_kJ_per_mol": -328.6, "B3LYP-D4_zero_point_energy_kJ_per_mol": 331.2, "symmetry_number": 0.5, "searched": {"relaxations by the learned potential": 660, "constitutions ranked by DFT": 89, "forms that DFT began to relax": 17}, "other_forms": [{"form": "[Zr(H₂PO₄)(OH)₃(H₂O)₂]", "spin": "singlet", "shape": "octahedral", "donors": {"phosphoryl O of H₂PO₄": 1, "H₂O": 2, "OH": 3}, "the_ligands'_movable_protons_are_on": {"phosphoryl O": 2}, "free_energy_above_it_with_no_outer_waters_kJ_per_mol": {"ωB97M-V": 0.2, "PBE0-D3(BJ)": -6.2, "r²SCAN-D4": -2.3, "LC-ωPBE-D3(BJ)": -2.2}}, {"form": "[Zr(HPO₄)(OH)₂(H₂O)₃]", "spin": "singlet", "shape": "octahedral", "donors": {"phosphoryl O of HPO₄": 1, "H₂O": 3, "OH": 2}, "the_ligands'_movable_protons_are_on": {"phosphoryl O": 1}, "free_energy_above_it_with_no_outer_waters_kJ_per_mol": {"ωB97M-V": 9.8, "PBE0-D3(BJ)": 1.9, "r²SCAN-D4": 5.2, "LC-ωPBE-D3(BJ)": 6.3}}], "forms_compared_with_outer_waters": {"about": "Each is from its own search, and as DFT left it. Their free energies are by ωB97M-V and the learned potential's vibrations, and are unsure by about 10 kJ/mol. ", "forms": [{"form": "[Zr(HPO₄)(OH)₂(H₂O)₃]", "spin": "singlet", "shape": "pentagonal bipyramidal", "donors": {"phosphoryl O of HPO₄": 2, "H₂O": 3, "OH": 2}, "the_ligands'_movable_protons_are_on": {"phosphoryl O": 1}, "free_energy_kJ_per_mol": 0}, {"form": "[Zr(HPO₄)(OH)₂(H₂O)₄]", "spin": "singlet", "shape": "dodecahedral", "donors": {"phosphoryl O of HPO₄": 2, "H₂O": 4, "OH": 2}, "the_ligands'_movable_protons_are_on": {"phosphoryl O": 1}, "free_energy_kJ_per_mol": 32}, {"form": "[Zr(H₂PO₄)(OH)₃(H₂O)₂]", "spin": "singlet", "shape": "octahedral", "donors": {"phosphoryl O of H₂PO₄": 1, "H₂O": 2, "OH": 3}, "the_ligands'_movable_protons_are_on": {"phosphoryl O": 2}, "free_energy_kJ_per_mol": 36}]}, "its_clusters_with_outer_waters": [{"hydrogen_bonds_given_to_the_outer_waters": 7, "hydrogen_bonds_taken_from_them": 8, "ωB97M-V_charge_on_them_e": 0.09, "B3LYP-D4_bonds_to_the_centre_Å": {"phosphoryl O of HPO₄": [2.193, 2.215], "OH": [2.042, 2.046], "H₂O": [2.259, 2.273, 2.327]}, "ωB97M-V_chemical_potential_less_that_with_no_outer_waters_kJ_per_mol": -40.9}]}, {"species": "H₃PO₄", "spin": "singlet", "the_ligands'_movable_protons_are_on": {"phosphoryl O": 3}, "most_positive_proton": {"on": "O", "ωB97M-V_charge_e": 0.447, "B3LYP-D4_bond_length_Å": 0.974}, "ωB97M-V_most_negative_donor's_charge_e": -1.07, "ωB97M-V_levels_eV": {"highest filled": -11.411, "lowest empty": 0.732}, "ωB97M-V_dipole_D": 5.22, "ωB97M-V_SMD_solvation_energy_kJ_per_mol": -77.8, "B3LYP-D4_zero_point_energy_kJ_per_mol": 125.3, "symmetry_number": 1, "searched": {"relaxations by the learned potential": 176, "constitutions ranked by DFT": 1, "forms that DFT began to relax": 5}, "its_clusters_with_outer_waters": [{"hydrogen_bonds_given_to_the_outer_waters": 3, "hydrogen_bonds_taken_from_them": 3, "ωB97M-V_charge_on_them_e": 0.23, "ωB97M-V_chemical_potential_less_that_with_no_outer_waters_kJ_per_mol": -22.8}, {"hydrogen_bonds_given_to_the_outer_waters": 3, "hydrogen_bonds_taken_from_them": 5, "ωB97M-V_charge_on_them_e": 0.2, "ωB97M-V_chemical_potential_less_that_with_no_outer_waters_kJ_per_mol": -31.6}, {"hydrogen_bonds_given_to_the_outer_waters": 3, "hydrogen_bonds_taken_from_them": 4, "ωB97M-V_charge_on_them_e": 0.23, "ωB97M-V_chemical_potential_less_that_with_no_outer_waters_kJ_per_mol": -32.0}]}, {"species": "[Zr(HPO₄)(H₂PO₄)(OH)(H₂O)₄]", "spin": "singlet", "coordination_number": 7, "shape": "pentagonal bipyramidal", "opposite_each_other": ["OH and phosphoryl O of HPO₄"], "bonds_to_the_centre": [{"donor": "phosphoryl O of HPO₄", "B3LYP-D4_lengths_Å": [2.078], "ωB97M-V_bond_orders": [0.6]}, {"donor": "phosphoryl O of H₂PO₄", "B3LYP-D4_lengths_Å": [2.12], "ωB97M-V_bond_orders": [0.57]}, {"donor": "OH", "B3LYP-D4_lengths_Å": [1.952], "ωB97M-V_bond_orders": [1.0]}, {"donor": "H₂O", "B3LYP-D4_lengths_Å": [2.276, 2.285, 2.289, 2.334], "ωB97M-V_bond_orders": [0.37, 0.35, 0.36, 0.31]}], "ωB97M-V_charges_e": {"Zr": 1.76, "H₂PO₄": -0.63, "HPO₄": -1.43, "OH": -0.37, "H₂O, on average": 0.17}, "the_ligands'_movable_protons_are_on": {"phosphoryl O": 3}, "most_positive_proton": {"on": "O", "ωB97M-V_charge_e": 0.446, "B3LYP-D4_bond_length_Å": 0.972}, "ωB97M-V_levels_eV": {"highest filled": -10.203, "lowest empty": 0.523}, "ωB97M-V_dipole_D": 23.89, "ωB97M-V_SMD_solvation_energy_kJ_per_mol": -333.4, "B3LYP-D4_zero_point_energy_kJ_per_mol": 470.7, "symmetry_number": 1, "searched": {"relaxations by the learned potential": 308, "constitutions ranked by DFT": 32, "forms that DFT began to relax": 9}, "other_forms": [{"form": "[Zr(HPO₄)(H₂PO₄)(OH)(H₂O)₃]", "spin": "singlet", "shape": "pentagonal bipyramidal", "donors": {"phosphoryl O of H₂PO₄": 1, "phosphoryl O of HPO₄": 2, "H₂O": 3, "OH": 1}, "the_ligands'_movable_protons_are_on": {"phosphoryl O": 3}, "free_energy_above_it_with_no_outer_waters_kJ_per_mol": {"ωB97M-V": -18.5, "PBE0-D3(BJ)": -15.7, "r²SCAN-D4": -12.4, "LC-ωPBE-D3(BJ)": -18.4}}], "B3LYP-D4_harmonic_wavenumbers_cm⁻¹": "32 68 76 89 106 112 130 132 136 145 153 165 168 178 183 199 207 209 219 238 257 267 283 299 318 337 341 357 365 376 388 401 414 421 442 475 487 505 510 518 535 562 597 611 622 644 671 695 833 865 892 918 921 945 956 1000 1016 1031 1112 1148 1210 1329 1569 1572 1614 1619 2522 3086 3294 3344 3729 3732 3751 3782 3785 3805 3808 3865", "B3LYP-D4_atoms_Å": "Zr 0.000 0.000 0.000; O -0.113 1.313 -1.660; P 0.589 1.441 -3.021; O 0.278 2.869 -3.636; O -0.126 0.531 -4.075; O 2.062 1.158 -2.888; O 0.968 -1.575 -0.950; P 1.095 -2.269 -2.346; O 2.389 -1.592 -3.027; O -0.145 -1.855 -3.161; O 1.355 -3.736 -2.258; O -1.161 1.137 1.081; O -1.715 -0.832 -1.268; O 2.018 1.040 -0.162; O -1.046 -1.758 1.123; O 1.196 -0.411 1.903; H 0.721 3.612 -3.190; H -0.155 -0.460 -3.779; H 2.365 -0.601 -3.015; H -1.856 1.296 1.732; H -2.304 -0.147 -1.623; H -1.290 -1.275 -2.064; H 2.282 1.130 -1.115; H 2.777 0.662 0.312; H -0.460 -2.474 1.422; H -1.718 -2.180 0.562; H 0.692 -0.564 2.720; H 1.878 -1.104 1.870", "forms_compared_with_outer_waters": {"about": "Each is from its own search, and as DFT left it. Their free energies are by ωB97M-V and the learned potential's vibrations, and are unsure by about 10 kJ/mol. ", "forms": [{"form": "[Zr(HPO₄)(H₂PO₄)(OH)(H₂O)₅]", "spin": "singlet", "shape": "dodecahedral", "donors": {"phosphoryl O of H₂PO₄": 1, "phosphoryl O of HPO₄": 1, "OH": 1, "H₂O": 5}, "the_ligands'_movable_protons_are_on": {"phosphoryl O": 3}, "free_energy_kJ_per_mol": 0}, {"form": "[Zr(HPO₄)(H₂PO₄)(OH)(H₂O)₄]", "spin": "singlet", "shape": "capped trigonal prismatic", "donors": {"phosphoryl O of H₂PO₄": 1, "phosphoryl O of HPO₄": 1, "OH": 1, "H₂O": 4}, "the_ligands'_movable_protons_are_on": {"phosphoryl O": 3}, "free_energy_kJ_per_mol": 1}, {"form": "[Zr(HPO₄)(H₂PO₄)(OH)(H₂O)₃]", "spin": "singlet", "shape": "pentagonal bipyramidal", "donors": {"phosphoryl O of H₂PO₄": 1, "phosphoryl O of HPO₄": 2, "H₂O": 3, "OH": 1}, "the_ligands'_movable_protons_are_on": {"phosphoryl O": 3}, "free_energy_kJ_per_mol": 6}]}, "its_clusters_with_outer_waters": [{"its_form_in_this_cluster": {"form": "[Zr(HPO₄)(H₂PO₄)(OH)(H₂O)₅]", "spin": "singlet", "shape": "dodecahedral", "donors": {"phosphoryl O of H₂PO₄": 1, "phosphoryl O of HPO₄": 1, "OH": 1, "H₂O": 5}, "the_ligands'_movable_protons_are_on": {"phosphoryl O": 3}}, "hydrogen_bonds_given_to_the_outer_waters": 7, "hydrogen_bonds_taken_from_them": 7, "ωB97M-V_charge_on_them_e": 0.21, "B3LYP-D4_bonds_to_the_centre_Å": {"phosphoryl O of HPO₄": [2.097], "phosphoryl O of H₂PO₄": [2.105], "OH": [2.083], "H₂O": [2.246, 2.271, 2.332, 2.379, 2.38]}, "ωB97M-V_chemical_potential_less_that_with_no_outer_waters_kJ_per_mol": -66.7}], "the_first_cluster's_B3LYP-D4_atoms_Å": "Zr 0.000 0.000 0.000; O -0.206 1.473 -1.490; P 0.395 1.925 -2.823; O 0.164 3.467 -2.972; O -0.443 1.285 -4.001; O 1.856 1.573 -2.945; O 0.937 -1.245 -1.404; P 0.976 -1.750 -2.865; O 2.271 -1.047 -3.522; O -0.271 -1.261 -3.599; O 1.189 -3.241 -2.941; O -1.765 0.365 1.045; O -1.724 -0.792 -1.355; O 2.201 0.855 -0.294; O -0.320 -2.130 0.720; O 1.130 -0.292 1.919; H -0.528 3.867 -2.332; H -0.416 0.267 -3.942; H 2.232 -0.058 -3.395; H -2.474 -0.270 0.868; H -2.438 -0.127 -1.547; H -1.348 -1.018 -2.243; H 2.293 1.092 -1.248; H 2.886 0.153 -0.107; H -0.522 -2.855 0.066; H -0.752 -2.342 1.587; H 1.616 0.451 2.302; H 1.255 -1.086 2.524; O 0.110 2.094 1.124; H 0.982 2.542 1.262; H -0.338 2.084 1.983; O -1.564 4.491 -1.358; H -2.011 3.816 -0.786; H -1.123 5.096 -0.742; O 3.166 -4.395 -1.483; H 2.431 -4.033 -2.038; H 2.921 -4.113 -0.574; O -0.632 -4.136 -1.036; H 0.030 -3.924 -1.740; H -0.307 -4.950 -0.623; O 2.415 -3.237 0.989; H 3.000 -2.463 0.813; H 1.522 -2.904 0.771; O 4.584 -2.106 -2.173; H 3.891 -1.682 -2.720; H 4.198 -2.991 -1.961; O 1.498 -2.368 3.494; H 1.913 -2.901 2.781; H 0.563 -2.666 3.527; O -2.920 2.630 0.118; H -3.572 2.959 0.754; H -2.470 1.854 0.551; O -3.613 1.037 -1.995; H -3.509 1.689 -1.261; H -4.520 0.706 -1.916; O -1.757 0.048 3.722; H -0.946 0.422 4.101; H -1.712 0.263 2.751; O 3.985 -1.067 0.230; H 4.775 -0.803 0.725; H 4.308 -1.408 -0.651; O 2.615 3.118 1.184; H 3.124 2.953 1.992; H 2.734 2.310 0.632; O -1.256 -2.572 3.214; H -1.993 -3.159 3.437; H -1.519 -1.659 3.504"}], "run_times": ["a search by a learned potential (OrbMol-v2, with a cheap continuum), with single points by B3LYP-D4 in C-PCM water in PySCF (26 atoms): 290 s on 16 vCPUs (Intel Xeon).", "relaxation of the likeliest forms by B3LYP-D4 in C-PCM water, in PySCF, 3 runs (23 atoms): 354 to 860 s each on 8 vCPUs (AMD EPYC).", "a search by a learned potential (OrbMol-v2, with a cheap continuum), with single points and forces by B3LYP-D4 in C-PCM water in PySCF, 3 runs (26 to 31 atoms): 403 to 1,014 s each on 16 vCPUs (AMD EPYC, Intel Xeon).", "a search by a learned potential (OrbMol-v2, with a cheap continuum), with single points by B3LYP-D4 in C-PCM water in PySCF, 2 runs (3 to 8 atoms): 18 to 64 s each on 8 vCPUs (AMD EPYC).", "relaxation of the likeliest forms by B3LYP-D4 in C-PCM water, in PySCF, 2 runs (3 to 8 atoms): 17 to 136 s each on 4 vCPUs (AMD EPYC).", "vibrations by B3LYP-D4 in C-PCM water, in PySCF, 2 runs (3 to 8 atoms): 5 to 113 s each on 4 vCPUs (AMD EPYC).", "def2-TZVPD single points in PySCF, in four functionals in SMD water, and in ωB97M-V also in C-PCM and a vacuum, 15 runs (3 to 23 atoms): 11 to 1,017 s each on 4 vCPUs (AMD EPYC, Intel Xeon).", "vibrations by B3LYP-D4 in C-PCM water, in PySCF, 4 runs (20 to 25 atoms): 534 to 1,615 s each on 16 vCPUs (AMD EPYC, Intel Xeon).", "a search for forms with more bound waters by a learned potential (OrbMol-v2, with a cheap continuum), with single points by B3LYP-D4 in C-PCM water in PySCF, 2 runs (23 to 31 atoms): 61 to 99 s each on 8 vCPUs (AMD EPYC).", "a search of outer waters by a learned potential (OrbMol-v2, with a cheap continuum), 9 runs (44 to 67 atoms): 545 to 1,950 s each on 32 vCPUs (AMD EPYC, Intel Xeon).", "relaxation with outer waters by B3LYP-D4 in C-PCM water, in PySCF, 7 runs (44 to 56 atoms): 554 to 1,930 s each on 16 vCPUs (AMD EPYC, Intel Xeon).", "a search of outer waters by a learned potential (OrbMol-v2, with a cheap continuum), with a closed-shell stand-in for the centre, 6 runs (56 to 67 atoms): 1,586 to 2,412 s each on 32 vCPUs (AMD EPYC).", "def2-TZVPD single points in PySCF, in three functionals in SMD water, 4 runs (56 to 61 atoms): 906 to 1,437 s each on 32 vCPUs (AMD EPYC, Intel Xeon).", "relaxation with outer waters by B3LYP-D4 in C-PCM water, in PySCF, 8 runs (59 to 67 atoms): 1,112 to 2,458 s each on 32 vCPUs (AMD EPYC, Intel Xeon).", "vibrations with outer waters by B3LYP-D4 in C-PCM water, in PySCF, 11 runs (44 to 67 atoms): 1,465 to 3,956 s each on 32 vCPUs (AMD EPYC, Intel Xeon).", "def2-TZVPD single points in PySCF, in three functionals in SMD water, 3 runs (44 atoms): 518 to 603 s each on 16 vCPUs (Intel Xeon).", "relaxation of the likeliest forms by B3LYP-D4 in C-PCM water, in PySCF (28 atoms): 1,355 s on 16 vCPUs (AMD EPYC).", "def2-TZVPD single points in PySCF, in four functionals in SMD water, and in ωB97M-V also in C-PCM and a vacuum, 4 runs (25 to 28 atoms): 738 to 1,059 s each on 8 vCPUs (AMD EPYC, Intel Xeon).", "vibrations by B3LYP-D4 in C-PCM water, in PySCF (28 atoms): 868 s on 32 vCPUs (AMD EPYC).", "def2-TZVPD single points in PySCF, in three functionals in SMD water, 2 runs (64 to 67 atoms): 1,082 to 1,135 s each on 60 vCPUs (Intel Xeon)."]}